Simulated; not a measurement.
{"formula": "AgI", "space_group": "P6_3mc", "property": "relaxed structure and ground state", "method": {"name": "BLYP", "program": "dft", "in_general": "The crystal is relaxed with density functional theory in a plane-wave PAW code, using BLYP, a GGA functional, with spin. DFT starts from a learned potential's guess (PET-MAD or PET-OMat) where that lies near the starting structure, and from the starting structure too where the guess goes far. A few collinear magnetic orders are tried wherever a moment survives, and the relaxation keeps the starting symmetry unless such an order lowers it. All this is at 0 K, for perfectly ordered crystals, without zero-point energy, spin–orbit coupling, a Hubbard U or long-range dispersion forces.", "caveats": ["Spin–orbit coupling, which is left out, may narrow this gap. In our tests on 207 iodides, pooled over methods from PBE and r²SCAN to hybrids and G₀W₀, it took 0.2 eV off the gap in the median, and up to 0.5."]}, "values": {"volume_Å3_per_atom": 39.65, "density_g_per_cm3": 4.92, "formation_energy_eV_per_atom": -0.35, "band_gap_eV": 1.32, "least_direct_gap_eV": 1.32, "magnetic_order": "none"}, "structure": {"cell": {"a": 4.816, "c": 7.894}, "sites": [["Ag", "2b", "1/3", "2/3", 0], ["I", "2b", "1/3", "2/3", 0.3742]], "relaxed_in": "BLYP", "starting_structure": "a measured one from the Crystallography Open Database", "before_relaxation": {"space_group": "P6_3mc", "cell": {"a": 4.59, "c": 7.52}, "sites": [["Ag", "2b", "1/3", "2/3", 0], ["I", "2b", "1/3", "2/3", 0.37]]}}, "measured": ["Measured at an unlisted temperature: a = 4.590 Å and c = 7.520 Å (Helmholz, The Journal of Chemical Physics, 1935; COD 1011025). Cells that old were often given in kX units, and so may be 0.2% too short. The relaxed volume is 15.6% larger. In the measured cell, the relaxed fractional coordinates put every atom within 0.02 Å of its measured place."], "notes_on_the_results": {"notes": ["Relaxed AgI: space group P6_3mc, 4 atoms in the primitive cell, 39.65 Å³ per atom, 4.92 g/cm³", "Neighbours: Ag has 4 I at 2.95 Å [AgI₄ tetrahedron]. I has 4 Ag at 2.95 Å.", "Formation energy: −0.350 eV per atom, from fcc Ag (space group Fm-3m) and solid I₂ (space group Cmce).", "Magnetism: no moments survive from a start with parallel spins.", "Band gap (BLYP): 1.32 eV, direct, at Γ. Spin–orbit coupling, which is left out, may narrow this gap. In our tests on 207 iodides, pooled over methods from PBE and r²SCAN to hybrids and G₀W₀, it took 0.2 eV off the gap in the median, and up to 0.5."]}, "run_times": {"this_calculation": ["The learned potential PET-MAD, first guess at the structure, which DFT may not use (4 atoms): 11 s on 4 vCPUs (AMD EPYC).", "BLYP single point (4 atoms, 75 k-points, spin-polarised): 3 s on 4 vCPUs (AMD EPYC).", "BLYP relaxation, 2 runs (4 atoms): 10 s (75 k-points, 8 steps) and 13 s (320 k-points, 5 steps) on 4 vCPUs (AMD EPYC).", "BLYP single point with band energies, 2 runs (4 atoms, 75 k-points): 2 s (bands at 3 k-points) and 5 s (bands at 60 k-points) on 4 vCPUs (AMD EPYC).", "Together these used 2.9 vCPU-minutes."]}}